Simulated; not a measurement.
{"series": "CH3CCHC(CH3)O* → CH3C(O)CHCCH2* + H*, on the clean faces of conductors", "what_changes": "the face", "about": "These values are gathered from the members' own records, and the series may have further members that aren't given here. A pair of members is compared in the methods that have both. The methods disagree on it if two put it in opposite orders, each by more than any stated margin, and it's otherwise too close to tell if one is within that margin. Signs are counted likewise. A percentage is null where the mean size is within the margin. Agreement between methods doesn't show that they're right.", "quantities": [{"quantity": "the reaction's energy, in eV", "methods_and_checks": ["Plane-wave PAW DFT. rev-vdW-DF2 made the structures and vibrations, from starts that learned potentials proposed, and r²SCAN+rVV10, optB88-vdW and RPBE are single points on those structures. optB88-vdW is close kin to rev-vdW-DF2, so their agreement shows little, and RPBE has no dispersion, so it binds large fragments too weakly. A star marks what is adsorbed. Each fragment is alone in its cell on a clean face, where a film that grows is crowded and rough. Energies are electronic, with no zero-point energy unless they say so. Against 9 binding energies of H, O and small molecules on Ru, Rh and Ir, derived from measurements, the mean absolute error was 0.33 eV (29% of the mean size) in rev-vdW-DF2, 0.49 (43%) in r²SCAN+rVV10, 0.33 (29%) in optB88-vdW and 0.29 (25%) in RPBE. In rev-vdW-DF2, all of them were too strong. RPBE's error is mostly that of NH₃ and two alkanes, which it binds too weakly or not at all. In rev-vdW-DF2, 7 differences between them of over 0.2 eV (0.61 on average) were 25% off, and 100% had the right sign. So rev-vdW-DF2 missed our pass mark (0.2 eV and 25%, with differences under 50% off and 85% right in sign). Trends between faces are barely tested. No measured case had a halogen, a precursor or a large ligand, or was on Mo or a compound."], "members": [{"member": "RuAl(110)", "rev-vdW-DF2": -0.31, "r²SCAN+rVV10": -0.37, "optB88-vdW": -0.23, "RPBE": -0.27}, {"member": "η₂-CuAl(001)", "rev-vdW-DF2": 0.12, "r²SCAN+rVV10": 0.18, "optB88-vdW": -0.01, "RPBE": 0.08}], "agreement": {"margin": 0.05, "all methods but RPBE": {"on_each_member's_sign": {"agree": 1, "disagree": 0, "too_close_to_tell": 1}, "on_each_pair's_order": {"agree": 1, "disagree": 0}}, "all methods": {"on_each_member's_sign": {"agree": 1, "disagree": 0, "too_close_to_tell": 1}, "on_each_pair's_order": {"agree": 1, "disagree": 0}}, "r²SCAN+rVV10 against rev-vdW-DF2": {"on_each_member's_sign": {"agree": 2, "disagree": 0}, "on_each_pair's_order": {"agree": 1, "disagree": 0}, "mean_difference": 0.0, "mean_absolute_difference_as_percent_of_the_mean_size": 27.9, "mean_absolute_difference_in_changes_between_members_as_percent_of_their_mean_size": 27.9}, "optB88-vdW against rev-vdW-DF2": {"on_each_member's_sign": {"agree": 1, "disagree": 0, "too_close_to_tell": 1}, "on_each_pair's_order": {"agree": 1, "disagree": 0}, "mean_difference": -0.025, "mean_absolute_difference_as_percent_of_the_mean_size": 48.8, "mean_absolute_difference_in_changes_between_members_as_percent_of_their_mean_size": 48.8}, "RPBE against rev-vdW-DF2": {"on_each_member's_sign": {"agree": 2, "disagree": 0}, "on_each_pair's_order": {"agree": 1, "disagree": 0}, "mean_difference": 0.0, "mean_absolute_difference_as_percent_of_the_mean_size": 18.6, "mean_absolute_difference_in_changes_between_members_as_percent_of_their_mean_size": 18.6}}}, {"quantity": "the barrier, as the rise from the reactants to the highest of them, the top and the products, in eV", "methods_and_checks": ["Plane-wave PAW DFT. rev-vdW-DF2 made the structures and vibrations, from starts that learned potentials proposed, and r²SCAN+rVV10, optB88-vdW and RPBE are single points on those structures. optB88-vdW is close kin to rev-vdW-DF2, so their agreement shows little, and RPBE has no dispersion, so it binds large fragments too weakly. A star marks what is adsorbed. Each fragment is alone in its cell on a clean face, where a film that grows is crowded and rough. Energies are electronic, with no zero-point energy unless they say so. Against 15 barriers of small molecules on Ru, Rh, Ir and NiAl, derived from measurements (three are those of functionals that match molecular beams, one of them RPBE), the mean absolute error was 0.41 eV (46% of the mean size) in rev-vdW-DF2, 0.50 (55%) in r²SCAN+rVV10, 0.35 (39%) in optB88-vdW and 0.16 (18%) in RPBE. On average rev-vdW-DF2 put the 7 from the gas 0.56 eV (77%) too low, the 5 splittings on the surface 0.29 eV (31%) too low and the 3 recombinations 0.28 eV (22%) too high. In rev-vdW-DF2, 29 differences between them of over 0.2 eV (0.87 on average) were 58% off, and 86% had the right sign. So rev-vdW-DF2 missed our pass mark (0.2 eV and 25%, with differences under 50% off and 85% right in sign). RPBE met it. Trends between faces are barely tested. No measured case had a halogen, a precursor or a large ligand, or was on Mo or a silicide."], "members": [{"member": "RuAl(110)", "rev-vdW-DF2": 0.28, "r²SCAN+rVV10": 0.26, "optB88-vdW": 0.36, "RPBE": 0.3}, {"member": "η₂-CuAl(001)", "rev-vdW-DF2": 0.64, "r²SCAN+rVV10": 0.75, "optB88-vdW": 0.56, "RPBE": 0.71}], "agreement": {"margin": 0.05, "all methods but RPBE": {"on_each_member's_sign": {"agree": 2, "disagree": 0}, "on_each_pair's_order": {"agree": 1, "disagree": 0}}, "all methods": {"on_each_member's_sign": {"agree": 2, "disagree": 0}, "on_each_pair's_order": {"agree": 1, "disagree": 0}}, "r²SCAN+rVV10 against rev-vdW-DF2": {"on_each_member's_sign": {"agree": 2, "disagree": 0}, "on_each_pair's_order": {"agree": 1, "disagree": 0}, "mean_difference": 0.045, "mean_absolute_difference_as_percent_of_the_mean_size": 14.1, "mean_absolute_difference_in_changes_between_members_as_percent_of_their_mean_size": 36.1}, "optB88-vdW against rev-vdW-DF2": {"on_each_member's_sign": {"agree": 2, "disagree": 0}, "on_each_pair's_order": {"agree": 1, "disagree": 0}, "mean_difference": 0.0, "mean_absolute_difference_as_percent_of_the_mean_size": 17.4, "mean_absolute_difference_in_changes_between_members_as_percent_of_their_mean_size": 44.4}, "RPBE against rev-vdW-DF2": {"on_each_member's_sign": {"agree": 2, "disagree": 0}, "on_each_pair's_order": {"agree": 1, "disagree": 0}, "mean_difference": 0.045, "mean_absolute_difference_as_percent_of_the_mean_size": 9.8, "mean_absolute_difference_in_changes_between_members_as_percent_of_their_mean_size": 13.9}}}]}